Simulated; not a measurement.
{"formula": "La4Sb2PSe", "space_group": "P2/m", "property": "electric field gradients and quadrupole couplings", "method": {"name": "r²SCAN+rVV10", "program": "dft", "known_error": "In our tests on 74 crystals, 83 quadrupole couplings of various elements lay typically 10% from the measured ones, and within 25% four times in five, though small ones can be far off."}, "notes": ["The gradients are for atoms at rest. Vzz is the tensor's principal value of largest size. A coupling is the size of eQVzz/h, for the isotope's tabulated quadrupole moment Q (Stone, IAEA, INDC(NDS)-0833, 2021). A site's number counts its element's sites in the structure's order.", "Spin–orbit coupling is left out, which can move the gradients at and beside Sb. In our tests it moved some heavy elements' by next to nothing, and Bi's in Bi₂Se₃ by over half."], "caution": "Some of these results are doubtful; see the notes after them.", "structure": {"cell": {"a": 7.71, "b": 4.449, "c": 7.71, "beta": 109.31}, "sites": [["La", "2m", 0.2383, 0, 0.7332], ["La", "2n", 0.2471, 0.5, 0.2626], ["Sb", "1a", 0, 0, 0], ["Sb", "1e", 0.5, 0.5, 0], ["P", "1f", 0, 0.5, 0.5], ["Se", "1g", 0.5, 0, 0.5]], "relaxed_in": "r²SCAN+rVV10", "starting_structure": "a calculated one from the Alexandria database"}, "values": {"sites": {"La1": {"Vzz_1e21_V_per_m2": 3.59, "asymmetry": 0.18, "isotope": "139La", "quadrupole_coupling_size_MHz": 17.9, "highest_NQR_line_MHz": 3.82}, "La2": {"Vzz_1e21_V_per_m2": -4.1, "asymmetry": 0.25, "isotope": "139La", "quadrupole_coupling_size_MHz": 20.4, "highest_NQR_line_MHz": 4.35}, "Sb1": {"Vzz_1e21_V_per_m2": 1.57, "asymmetry": 0.52, "Vzz_axis": "at 44° to its shortest bond (to La)", "isotope": "121Sb", "quadrupole_coupling_size_MHz": 20.6, "highest_NQR_line_MHz": 5.91}, "Sb2": {"Vzz_1e21_V_per_m2": 1.94, "asymmetry": 0.16, "Vzz_axis": "along c", "isotope": "121Sb", "quadrupole_coupling_size_MHz": 25.5, "highest_NQR_line_MHz": 7.6}, "P": {"Vzz_1e21_V_per_m2": -0.5, "asymmetry": 0.6}, "Se": {"Vzz_1e21_V_per_m2": -1.97, "asymmetry": 0.52}}}, "ground_state": {"method": "r²SCAN+rVV10", "program": "dft", "energy_above_hull_meV_per_atom": 31, "magnetic_order": "none"}, "notes_on_the_results": {"notes": ["By Löwdin's projections, Sb1's p orbital along the axis of Vzz holds 1.29 electrons, and the two across it 1.29 each on average; Sb2's p orbital along the axis of Vzz holds 1.30 electrons, and the two across it 1.30 each on average. These counts move charge from anions to cations, so they compare only between sites with like neighbours, and to about 0.03 electron. In our tests an imbalance of under 0.2 electron followed the gradient poorly.", "At La1, La2, P and Se, a coarser mesh of k-points may change the gradient by up to a quarter, or by 0.04 × 10²¹ V/m² where it is small."]}, "run_times": {"this_property": ["r²SCAN+rVV10 single point with electric field gradients, 2 runs (8 atoms): 22 s (686 k-points) and 39 s (1,458 k-points) on 16 vCPUs (AMD EPYC).", "r²SCAN+rVV10 single point (8 atoms, 336 k-points): 18 s on 16 vCPUs (AMD EPYC).", "Together these used 21 vCPU-minutes."]}}